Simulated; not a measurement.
{"formula": "Ag3MnPd3O8", "space_group": "C2/m", "property": "magnetic moments under pressure", "method": {"name": "r²SCAN, from cells of slightly less and more volume with the shape and atoms relaxed, at 0 K", "program": "dft", "known_error": "In our tests of r²SCAN on three strongly magnetic metals, the net moment's fall with pressure was within 12% of the measured one in two of them, but three times too small in YFe₂, and in 29 crystals whose d ln m/d ln V was 1 or more, another meta-GGA found no magnetic order in half, and typically differed by a factor of two in the rest."}, "notes": ["The remaining notes are on the crystal's structure and ground state.", "Without a U, r²SCAN can turn an insulating oxide or halide with moments into a metal.", "r²SCAN can give a metal moments that are too large, or that the real one lacks, and can choose the wrong order."], "caution": "The crystal's structure or ground state is in some doubt; see the notes after the results.", "structure": {"cell": {"a": 10.971, "b": 5.979, "c": 8.015, "beta": 129.15}, "sites": [["Ag", "2a", 0, 0, 0], ["Ag", "4e", 0.25, 0.25, 0], ["Mn", "2d", 0, 0.5, 0.5], ["Pd", "2c", 0, 0, 0.5], ["Pd", "4f", 0.25, 0.25, 0.5], ["O", "4i", 0.0967, 0, 0.3234], ["O", "4i", 0.414, 0, 0.6449], ["O", "8j", 0.1439, 0.2629, 0.6741]], "relaxed_in": "r²SCAN", "starting_structure": "a calculated one from the Alexandria database"}, "values": {"log_moment_slope_with_log_volume": 0.11, "hydrostatic_bulk_modulus_GPa": 67.1}, "ground_state": {"method": "r²SCAN", "program": "dft", "energy_above_hull_meV_per_atom": 99, "magnetic_order": "ferrimagnetic", "kind_of_order_is_decided_in_this_method": false}, "notes_on_the_results": {"notes": ["With 2% less and more volume (steps of 0.02 in ln V), and the shape and atoms relaxed, in the same magnetic order, the pressure changes by +1.19 and −1.49 GPa, which is a bulk modulus of 67.1 GPa. Each 1% of volume changes a by 0.33%, b by 0.18% and c by −0.76%, and the angles too.", "The integral of the spin density's size, which is 0.39 μB per atom, changes by −0.27% when squeezed and by +0.17% when stretched, so d ln m/d ln V is 0.11. The net moment changes by −0.008 and +0.002 μB per formula unit.", "The remaining notes are on the crystal's structure and ground state.", "The magnetic order is undecided, since the lowest states are too close to rank with confidence."]}, "run_times": {"this_property": ["r²SCAN relaxation in a fixed cell, 9 runs (15 atoms, 486 k-points, spin-polarised): from 37 s to 3.2 min (both of those: 4 steps) on 16 vCPUs, summing to 18 min."]}}